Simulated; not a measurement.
{"material": "Pd(111) on MgO(001) (rock salt structure)", "family": "metal films on oxides and halides", "design": {"metal": "Pd(111)", "substrate": "MgO(001)"}, "interface": "Pd(111) on MgO(001) (rock salt structure)", "metal_structure": "fcc", "model": "A clean film on a clean face, at 0 K. It is strained to a common cell with at least six of its atoms to a layer, and never to a smaller one or a multiple of that, even where the two lattices match, so it usually meets the face at many different sites. The work of adhesion is the work to part them, or twice the metal's surface energy if that is less. The contact angle follows from it by the Young–Dupré equation.", "method": "r²SCAN+rVV10 with PAW at 450 eV, in the DFT code. The learned potential PET-MAD searched for the face's reconstruction and the film's placing, and DFT relaxed the lowest that it found, with the ceramic's lower half held and the film's outer layers rigid. There is no dipole correction. Each material's crystal and surface energy, and an insulator's band edges, were calculated once beforehand, and aren't among this design's timed runs.", "check_against_measurements": {"summary": "The work of adhesion was compared with published wetting, mostly read at second hand (Harding 1970, Ogino 1973, Li 1992, Gladkikh 2015, and others). Nearly all is of liquid drops, whose works were divided by 0.78, the median ratio of the liquids' measured tensions to the calculated surface energies. On 46 pairs, changes were 0.73 J/m² off, against 0.84 for predicting none, but changes of substrate alone were no better than predicting none, and Fe, Co and Ni on silica came out about 1 J/m² too low. So the least change is supported only for a change of metal. A single contact angle, fitted to all pairs, does better, at 0.60. Pairs that reacted in the laboratory were left out, though some are allowed here, such as Ti on MgO. The angle was not scored, and the height and the barrier are unchecked. Three pairs that were found later, on Y₂O₃ and BaTiO₃, were missed by 0.4 to 0.6 J/m², and leave those figures nearly as they are. Only 16 of the listed crystals were compared, so the rest are unchecked, as are films of Sb, Bi and compounds.", "properties": {"work of adhesion": {"bar": "missed, with an error in a change of 0.73 J/m² where at most 0.45 was allowed, and 73% of signs right where 80% were needed", "least_change_taken_as_resolved": "0.8 J/m²"}}, "failed": {"a work of adhesion's change between two substrates": "an error in a change of 0.68 J/m², against a bar of 0.45 and 0.60 for predicting no change"}}, "known_limit": "The work to part is the strained film's, while the metal's surface energy is the unstrained one. The contact angle, the cap on the work of adhesion and any interface energy therefore mix the two, and may be biased where the strain changes the film's area by over 5%, as it does in this cell. The size of that bias wasn't calculated.", "work_of_adhesion_J_per_m2": 1.03, "work_to_part_J_per_m2": 1.03, "work_to_part_before_sides_relax_J_per_m2": 1.11, "work_to_part_by_PET_MAD_J_per_m2": 0.77, "given_back_as_sides_relax_J_per_m2": {"film": 0.04, "ceramic": 0.04}, "contact_angle_degrees": 117, "metal_surface_energy_J_per_m2": 1.89, "ceramic_surface_energy_mean_of_both_faces_J_per_m2": 1.26, "first_layer_above_highest_ceramic_atom_angstrom": 2.61, "first_layer_to_nearest_ceramic_atom": {"Pd–O": {"least_angstrom": 2.43, "mean_angstrom": 2.91, "film_atoms": 16, "film_atoms_near_the_least": 4, "near_means_within_angstrom": 0.35}, "Pd–Mg": {"least_angstrom": 2.8, "mean_angstrom": 2.92, "film_atoms": 16, "film_atoms_near_the_least": 16, "near_means_within_angstrom": 0.35}}, "in_the_top_angstrom_of_a_cell_of_the_bare_face": "1 O and 1 Mg", "area_angstrom2": 96.8, "film_principal_strains": [-0.0239, -0.0549], "angle_as_laid_between_film_shortest_in_plane_bond_and_face_shortest_repeat_degrees": 4.1, "k_mesh": [3, 3, 1], "electron_barrier_with_HSE06_edges_eV": 4.24, "ceramic_HSE06_gap_on_its_mesh_eV": 6.61, "barrier_range_over_the_middle_atoms_eV": 0.21, "barrier_definition": "The bulk's HSE06 conduction edge, lined up on the electrostatic potential at the slab's middle atoms, less the slab's r²SCAN+rVV10 Fermi level. The range is the span of those atoms' line-ups. That span is between single sites of a thin, relaxed slab, and isn't the mean's error. In 173 test designs the innermost atoms alone moved the mean by at most about 0.25 eV.", "bulk_HSE06_and_r2SCAN_edges_seconds_on_16_CPUs": 3, "structure_relaxed_by_PET_MAD": {"cell_angstrom": [[2.966, 8.899, 0.0], [-8.899, 5.933, 0.0], [0.0, 0.0, 26.997]], "elements": ["O", "O", "O", "O", "O", "O", "O", "O", "O", "O", "O", "Mg", "Mg", "Mg", "Mg", "Mg", "Mg", "Mg", "Mg", "Mg", "Mg", "Mg", "O", "O", "O", "O", "O", "O", "O", "O", "O", "O", "O", "Mg", "Mg", "Mg", "Mg", "Mg", "Mg", "Mg", "Mg", "Mg", "Mg", "Mg", "O", "O", "O", "O", "O", "O", "O", "O", "O", "O", "O", "Mg", "Mg", "Mg", "Mg", "Mg", "Mg", "Mg", "Mg", "Mg", "Mg", "Mg", "O", "O", "O", "O", "O", "O", "O", "O", "O", "O", "O", "Mg", "Mg", "Mg", "Mg", "Mg", "Mg", "Mg", "Mg", "Mg", "Mg", "Mg", "Pd", "Pd", "Pd", "Pd", "Pd", "Pd", "Pd", "Pd", "Pd", "Pd", "Pd", "Pd", "Pd", "Pd", "Pd", "Pd", "Pd", "Pd", "Pd", "Pd", "Pd", "Pd", "Pd", "Pd", "Pd", "Pd", "Pd", "Pd", "Pd", "Pd", "Pd", "Pd", "Pd", "Pd", "Pd", "Pd", "Pd", "Pd", "Pd", "Pd", "Pd", "Pd", "Pd", "Pd", "Pd", "Pd", "Pd", "Pd", "Pd", "Pd", "Pd", "Pd", "Pd", "Pd", "Pd", "Pd", "Pd", "Pd", "Pd", "Pd", "Pd", "Pd", "Pd", "Pd"], "positions_angstrom": [[-4.45, 7.416, 5.5], [-4.45, 10.383, 5.5], [-4.45, 13.349, 5.5], [-1.483, 4.45, 5.5], [-1.483, 7.416, 5.5], [-1.483, 10.383, 5.5], [-4.45, 4.45, 5.5], [-7.416, 7.416, 5.5], [1.483, 4.45, 5.5], [1.483, 7.416, 5.5], [-1.483, 1.483, 5.5], [-5.933, 5.933, 5.54], [-5.933, 8.899, 5.54], [-5.933, 11.866, 5.54], [-2.966, 2.966, 5.54], [-2.966, 5.933, 5.54], [-2.966, 8.899, 5.54], [-2.966, 11.866, 5.54], [0.0, -0.0, 5.54], [-0.0, 2.966, 5.54], [0.0, 5.933, 5.54], [0.0, 8.899, 5.54], [-5.933, 5.933, 7.622], [-5.933, 8.899, 7.622], [-5.933, 11.866, 7.622], [-2.966, 2.966, 7.622], [-2.966, 5.933, 7.622], [-2.966, 8.899, 7.622], [-2.966, 11.866, 7.622], [0.0, 0.0, 7.622], [0.0, 2.966, 7.622], [0.0, 5.933, 7.622], [0.0, 8.899, 7.622], [-4.45, 7.416, 7.622], [-4.45, 10.383, 7.622], [-4.45, 13.349, 7.622], [-1.483, 4.45, 7.622], [-1.483, 7.416, 7.622], [-1.483, 10.383, 7.622], [-4.45, 4.45, 7.622], [-7.416, 7.416, 7.622], [1.483, 4.45, 7.622], [1.483, 7.416, 7.622], [-1.483, 1.483, 7.622], [-4.462, 7.424, 9.722], [-4.463, 10.385, 9.729], [-4.455, 13.348, 9.728], [-1.479, 4.447, 9.704], [-1.482, 7.417, 9.703], [-1.485, 10.386, 9.705], [-4.457, 4.457, 9.711], [-7.409, 7.416, 9.728], [1.498, 4.446, 9.729], [1.496, 7.407, 9.722], [-1.475, 1.476, 9.71], [-5.931, 5.934, 9.74], [-5.933, 8.899, 9.74], [-5.934, 11.864, 9.74], [-2.966, 2.967, 9.733], [-2.964, 5.932, 9.732], [-2.962, 8.899, 9.734], [-2.961, 11.867, 9.736], [-0.003, -0.002, 9.74], [-0.005, 2.966, 9.735], [-0.003, 5.934, 9.734], [-0.001, 8.902, 9.733], [-5.934, 5.948, 11.85], [-5.935, 8.905, 11.906], [-5.93, 11.853, 11.905], [-2.964, 2.966, 11.791], [-2.965, 5.929, 11.788], [-2.964, 8.899, 11.789], [-2.965, 11.875, 11.801], [0.003, -0.017, 11.84], [0.001, 2.959, 11.799], [0.001, 5.936, 11.793], [0.003, 8.904, 11.793], [-4.425, 7.402, 11.872], [-4.417, 10.382, 11.872], [-4.435, 13.352, 11.871], [-1.489, 4.46, 11.865], [-1.482, 7.416, 11.859], [-1.475, 10.372, 11.863], [-4.439, 4.436, 11.864], [-7.431, 7.411, 11.871], [1.452, 4.449, 11.875], [1.463, 7.431, 11.873], [-1.489, 1.498, 11.868], [-7.899, 15.707, 14.618], [-8.082, 13.114, 14.62], [-5.296, 19.422, 14.595], [-5.483, 16.838, 14.538], [-10.092, 17.199, 14.619], [-10.285, 14.598, 14.614], [-7.51, 20.899, 14.612], [-7.705, 18.301, 14.613], [-12.308, 18.648, 14.525], [-12.487, 16.065, 14.579], [-9.706, 22.381, 14.613], [-9.896, 19.793, 14.618], [-5.674, 14.251, 14.436], [-14.747, 17.577, 14.317], [-11.944, 23.85, 14.319], [-12.122, 21.237, 14.422], [-6.979, 16.946, 16.939], [-7.16, 14.352, 16.923], [-7.343, 11.756, 16.9], [-4.563, 18.06, 16.875], [-9.217, 18.444, 16.959], [-9.401, 15.845, 16.958], [-9.584, 13.245, 16.955], [-6.798, 19.544, 16.948], [-11.452, 19.926, 16.899], [-11.638, 17.33, 16.936], [-11.821, 14.738, 16.953], [-9.034, 21.042, 16.959], [-13.655, 21.399, 16.843], [-13.858, 18.808, 16.813], [-14.054, 16.219, 16.806], [-11.271, 22.524, 16.847], [-6.092, 18.206, 19.25], [-6.278, 15.61, 19.25], [-6.463, 13.014, 19.25], [-6.649, 10.419, 19.25], [-8.317, 19.689, 19.25], [-8.503, 17.093, 19.25], [-8.688, 14.498, 19.25], [-8.874, 11.902, 19.25], [-10.542, 21.172, 19.25], [-10.728, 18.576, 19.25], [-10.913, 15.981, 19.25], [-11.098, 13.385, 19.25], [-12.767, 22.655, 19.25], [-12.952, 20.06, 19.25], [-13.138, 17.464, 19.25], [-13.323, 14.868, 19.25], [-7.823, 15.734, 21.497], [-8.008, 13.138, 21.497], [-5.227, 19.442, 21.497], [-5.413, 16.846, 21.497], [-10.048, 17.217, 21.497], [-10.233, 14.621, 21.497], [-7.452, 20.925, 21.497], [-7.637, 18.329, 21.497], [-12.272, 18.7, 21.497], [-12.458, 16.104, 21.497], [-9.677, 22.408, 21.497], [-9.862, 19.812, 21.497], [-5.598, 14.25, 21.497], [-14.683, 17.588, 21.497], [-11.902, 23.891, 21.497], [-12.087, 21.296, 21.497]]}, "structure_relaxed_by_DFT": {"cell_angstrom": [[2.966, 8.899, 0.0], [-8.899, 5.933, 0.0], [0.0, 0.0, 26.997]], "elements": ["O", "O", "O", "O", "O", "O", "O", "O", "O", "O", "O", "Mg", "Mg", "Mg", "Mg", "Mg", "Mg", "Mg", "Mg", "Mg", "Mg", "Mg", "O", "O", "O", "O", "O", "O", "O", "O", "O", "O", "O", "Mg", "Mg", "Mg", "Mg", "Mg", "Mg", "Mg", "Mg", "Mg", "Mg", "Mg", "O", "O", "O", "O", "O", "O", "O", "O", "O", "O", "O", "Mg", "Mg", "Mg", "Mg", "Mg", "Mg", "Mg", "Mg", "Mg", "Mg", "Mg", "O", "O", "O", "O", "O", "O", "O", "O", "O", "O", "O", "Mg", "Mg", "Mg", "Mg", "Mg", "Mg", "Mg", "Mg", "Mg", "Mg", "Mg", "Pd", "Pd", "Pd", "Pd", "Pd", "Pd", "Pd", "Pd", "Pd", "Pd", "Pd", "Pd", "Pd", "Pd", "Pd", "Pd", "Pd", "Pd", "Pd", "Pd", "Pd", "Pd", "Pd", "Pd", "Pd", "Pd", "Pd", "Pd", "Pd", "Pd", "Pd", "Pd", "Pd", "Pd", "Pd", "Pd", "Pd", "Pd", "Pd", "Pd", "Pd", "Pd", "Pd", "Pd", "Pd", "Pd", "Pd", "Pd", "Pd", "Pd", "Pd", "Pd", "Pd", "Pd", "Pd", "Pd", "Pd", "Pd", "Pd", "Pd", "Pd", "Pd", "Pd", "Pd"], "positions_angstrom": [[-4.45, 7.416, 5.5], [-4.45, 10.383, 5.5], [-4.45, 13.349, 5.5], [-1.483, 4.45, 5.5], [-1.483, 7.416, 5.5], [-1.483, 10.383, 5.5], [-4.45, 4.45, 5.5], [-7.416, 7.416, 5.5], [1.483, 4.45, 5.5], [1.483, 7.416, 5.5], [-1.483, 1.483, 5.5], [-5.933, 5.933, 5.54], [-5.933, 8.899, 5.54], [-5.933, 11.866, 5.54], [-2.966, 2.966, 5.54], [-2.966, 5.933, 5.54], [-2.966, 8.899, 5.54], [-2.966, 11.866, 5.54], [0.0, -0.0, 5.54], [0.0, 2.966, 5.54], [0.0, 5.933, 5.54], [0.0, 8.899, 5.54], [-5.933, 5.933, 7.622], [-5.933, 8.899, 7.622], [-5.933, 11.866, 7.622], [-2.966, 2.966, 7.622], [-2.966, 5.933, 7.622], [-2.966, 8.899, 7.622], [-2.966, 11.866, 7.622], [0.0, 0.0, 7.622], [0.0, 2.966, 7.622], [0.0, 5.933, 7.622], [0.0, 8.899, 7.622], [-4.45, 7.416, 7.622], [-4.45, 10.383, 7.622], [-4.45, 13.349, 7.622], [-1.483, 4.45, 7.622], [-1.483, 7.416, 7.622], [-1.483, 10.383, 7.622], [-4.45, 4.45, 7.622], [-7.416, 7.416, 7.622], [1.483, 4.45, 7.622], [1.483, 7.416, 7.622], [-1.483, 1.483, 7.622], [-4.462, 7.422, 9.731], [-4.461, 10.386, 9.734], [-4.455, 13.35, 9.736], [-1.482, 4.445, 9.717], [-1.484, 7.416, 9.715], [-1.487, 10.387, 9.718], [-4.458, 4.457, 9.725], [-7.413, 7.413, 9.736], [1.493, 4.445, 9.733], [1.493, 7.409, 9.73], [-1.477, 1.475, 9.724], [-5.931, 5.935, 9.719], [-5.934, 8.9, 9.718], [-5.935, 11.863, 9.718], [-2.967, 2.966, 9.719], [-2.965, 5.932, 9.718], [-2.963, 8.899, 9.718], [-2.963, 11.867, 9.719], [-0.004, -0.004, 9.719], [-0.006, 2.964, 9.718], [-0.006, 5.933, 9.717], [-0.004, 8.9, 9.718], [-5.939, 5.95, 11.857], [-5.938, 8.905, 11.882], [-5.935, 11.853, 11.881], [-2.967, 2.966, 11.806], [-2.966, 5.931, 11.802], [-2.967, 8.902, 11.798], [-2.97, 11.879, 11.816], [0.001, -0.021, 11.852], [-0.001, 2.953, 11.809], [-0.003, 5.93, 11.797], [-0.003, 8.901, 11.803], [-4.432, 7.41, 11.838], [-4.431, 10.38, 11.836], [-4.442, 13.348, 11.834], [-1.487, 4.457, 11.835], [-1.485, 7.415, 11.835], [-1.482, 10.374, 11.837], [-4.44, 4.438, 11.84], [-7.43, 7.415, 11.835], [1.458, 4.449, 11.835], [1.461, 7.421, 11.836], [-1.494, 1.494, 11.837], [-7.92, 15.704, 14.56], [-8.105, 13.11, 14.565], [-5.324, 19.425, 14.544], [-5.514, 16.846, 14.473], [-10.112, 17.202, 14.565], [-10.306, 14.602, 14.551], [-7.535, 20.9, 14.544], [-7.729, 18.301, 14.549], [-12.329, 18.649, 14.456], [-12.514, 16.07, 14.532], [-9.734, 22.387, 14.567], [-9.922, 19.798, 14.574], [-5.701, 14.257, 14.359], [-14.772, 17.577, 14.301], [-11.974, 23.854, 14.307], [-12.148, 21.241, 14.362], [-6.97, 16.954, 16.865], [-7.149, 14.357, 16.849], [-7.336, 11.759, 16.833], [-4.56, 18.06, 16.804], [-9.209, 18.445, 16.889], [-9.393, 15.848, 16.885], [-9.576, 13.251, 16.88], [-6.792, 19.552, 16.875], [-11.452, 19.927, 16.832], [-11.633, 17.336, 16.868], [-11.813, 14.742, 16.886], [-9.027, 21.044, 16.89], [-13.654, 21.398, 16.756], [-13.855, 18.809, 16.728], [-14.05, 16.216, 16.748], [-11.27, 22.52, 16.787], [-6.073, 18.207, 19.176], [-6.258, 15.611, 19.176], [-6.444, 13.016, 19.176], [-6.629, 10.42, 19.176], [-8.298, 19.69, 19.176], [-8.483, 17.094, 19.176], [-8.668, 14.499, 19.176], [-8.854, 11.903, 19.176], [-10.522, 21.173, 19.176], [-10.708, 18.578, 19.176], [-10.893, 15.982, 19.176], [-11.079, 13.386, 19.176], [-12.747, 22.657, 19.176], [-12.933, 20.061, 19.176], [-13.118, 17.465, 19.176], [-13.304, 14.87, 19.176], [-7.803, 15.735, 21.423], [-7.989, 13.139, 21.423], [-5.208, 19.443, 21.423], [-5.393, 16.847, 21.423], [-10.028, 17.218, 21.423], [-10.214, 14.622, 21.423], [-7.432, 20.926, 21.423], [-7.618, 18.33, 21.423], [-12.253, 18.701, 21.423], [-12.438, 16.106, 21.423], [-9.657, 22.409, 21.423], [-9.843, 19.814, 21.423], [-5.578, 14.252, 21.423], [-14.663, 17.589, 21.423], [-11.882, 23.893, 21.423], [-12.068, 21.297, 21.423]]}, "run_times": ["search of a film's placings with PET-MAD (152 atoms): 63 s on 16 vCPUs (Intel Xeon).", "r²SCAN+rVV10 relaxation of a slab, 5 runs (64 to 152 atoms): 49 to 432 s each on 16 vCPUs (AMD EPYC).", "r²SCAN+rVV10 levels of a slab (152 atoms): 176 s on 16 vCPUs (AMD EPYC)."]}